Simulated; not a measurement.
{"formula": "MnCo5", "space_group": "P4/mmm", "property": "electric field gradients and quadrupole couplings", "method": {"name": "r²SCAN", "program": "dft", "known_error": "In our tests on 74 crystals, none a known magnet or with a U, 83 quadrupole couplings lay typically 10% from the measured ones, but small ones can be far off, and in four salts with nearly degenerate d orbitals Fe's Mössbauer splittings were mostly 1.6 to 3 times too large."}, "notes": ["The gradients are for atoms at rest. Vzz is the tensor's principal value of largest size. A coupling is the size of eQVzz/h, for the isotope's tabulated quadrupole moment Q (Stone, IAEA, INDC(NDS)-0833, 2021). A site's number counts its element's sites in the structure's order.", "The gradients are those of the magnetic state, whose order, uneven filling of the orbitals or slight distortion can give a site a gradient or an asymmetry that the structure's symmetry forbids. Where it makes a site's atoms differ, the largest is given. An NQR line leaves out the hyperfine field of that order, which would split it.", "The remaining notes are on the crystal's structure and ground state.", "r²SCAN puts the magnetic metals Cr, Fe and Co too low in energy beside many of their compounds, so one that has been made can seem unstable, most of all where that element is among its competing phases.", "r²SCAN can give a metal moments that are too large, or that the real one lacks, and can choose the wrong order."], "caution": "Some of these results are doubtful; see the notes after them.", "values": {"sites": {"Mn": {"Vzz_1e21_V_per_m2": 0.64, "asymmetry": 0.0, "isotope": "55Mn", "quadrupole_coupling_size_MHz": 5.13, "highest_NQR_line_MHz": 1.54}, "Co1": {"Vzz_1e21_V_per_m2": -0.53, "asymmetry": 0.0, "Vzz_axis": "along c", "isotope": "59Co", "quadrupole_coupling_size_MHz": 5.43, "highest_NQR_line_MHz": 1.16}, "Co2": {"Vzz_1e21_V_per_m2": -0.33, "asymmetry": 0.0, "Vzz_axis": "along c", "isotope": "59Co", "quadrupole_coupling_size_MHz": 3.35, "highest_NQR_line_MHz": 0.717}, "Co3": {"Vzz_1e21_V_per_m2": -0.46, "asymmetry": 0.0, "Vzz_axis": "along c", "isotope": "59Co", "quadrupole_coupling_size_MHz": 4.64, "highest_NQR_line_MHz": 0.995}}}, "structure": {"cell": {"a": 2.824, "c": 8.549}, "sites": [["Mn", "1a", 0, 0, 0], ["Co", "1d", 0.5, 0.5, 0.5], ["Co", "2g", 0, 0, 0.3367], ["Co", "2h", 0.5, 0.5, 0.1776]], "relaxed_in": "r²SCAN", "starting_structure": "a calculated one from the Alexandria database"}, "ground_state": {"method": "r²SCAN", "program": "dft", "energy_above_hull_meV_per_atom": 6, "magnetic_order": "ferromagnetic"}, "notes_on_the_results": {"notes": ["By Löwdin's projections, Co1's d orbitals hold 7.72 electrons, and dxy + dx²−y² − (dxz + dyz)/2 − dz² is −0.01, with z along the axis of Vzz; Co2's d orbitals hold 7.70 electrons, and dxy + dx²−y² − (dxz + dyz)/2 − dz² is −0.01, with z along the axis of Vzz; Co3's d orbitals hold 7.77 electrons, and dxy + dx²−y² − (dxz + dyz)/2 − dz² is −0.03, with z along the axis of Vzz. These counts move charge from anions to cations, so they compare only between sites with like neighbours, and to about 0.03 electron. A positive imbalance makes Vzz more positive, but uneven p orbitals, which aren't counted, often outweigh it.", "At Mn, a coarser mesh of k-points may change the gradient by up to a quarter, or by 0.04 × 10²¹ V/m² where it is small.", "The remaining notes are on the crystal's structure and ground state.", "The crystal's relaxation moved far from the starting structure."]}, "run_times": {"this_property": ["r²SCAN single point with electric field gradients, 2 runs (6 atoms, spin-polarised): 33 s (2,560 k-points) and 68 s (5,760 k-points) on 16 vCPUs (AMD EPYC).", "r²SCAN single point (6 atoms, 1,296 k-points, spin-polarised): 90 s on 4 vCPUs (AMD EPYC).", "Together these used 33 vCPU-minutes."]}}